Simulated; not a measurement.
{"series": "Wet etching of Si(NHSiH₃)₂F–NHSiH₃, with 3 further water molecules", "what_changes": "the etchant", "about": "These values are gathered from the members' own records, and the series may have further members that aren't given here. A pair of members is compared in the methods that have both. The methods disagree on it if two put it in opposite orders, each by more than any stated margin, and it's otherwise too close to tell if one is within that margin. Signs are counted likewise. A percentage is null where the mean size is within the margin. Agreement between methods doesn't show that they're right.", "quantities": [{"quantity": "the free-energy barrier at 25 °C, in kJ/mol, as the largest rise from the separate reactants, their complex or an intermediate", "methods_and_checks": ["Each cluster is a free molecule, whose name gives the bond that breaks after a dash, or as atoms 1 and 2 of its SMILES, and one step's rate isn't a film's etch rate. The functionals' values are def2-TZVPD single points by PySCF 2.15.1, in SMD water unless another continuum is named, on B3LYP-D4's structures, which a learned potential proposed, and with B3LYP-D4's vibrations. Any CCSD(T) is Psi4 1.11's DLPNO, with MP2's correction to the basis limit and ωB97M-V's solvation. The separate reactants are the cluster alone, and the etchant with its waters, each at 1 mol/L but for water, which is pure. Every method's barrier is along the path whose top is the lowest found by ωB97M-V, though it may start from a minimum beside that path, and every method's highest free energy is on that same path, which needn't be the lowest by the other methods. These calculations missed their check against measurements. ωB97M-V's barriers are 13 kJ/mol (17%) off on average for molecules in water, and order 49 of 53 clearly different pairs rightly, but its differences are about as far off as the measured ones are large. Against films' etch rates it's 27 kJ/mol (30%) off for Si, Ge and their compounds, and 44 (54%) too low for metals' oxides. It orders only 24 of 35 clear pairs of films rightly, and wrongly makes nitride faster than silica in dilute HF, and Ge slower than Si in H₂O₂.", {"for": ["OH⁻", "H₃O⁺ (hydrolysis)", "water, helped by HF", "water, helped by F⁻", "water, helped by H₃PO₄", "water, helped by H₂PO₄⁻", "water, helped by NH₃", "water, helped by NH₄⁺", "water, helped by ethylenediamine", "OH⁻ with N(CH₃)₄⁺", "water, helped by acetic acid"], "about": "Water's own path also runs in such a bath, so a barrier above water's doesn't mean that this etchant slows the step."}, {"for": ["two HF", "HF with H₃O⁺", "F⁻ with NH₄⁺", "HF₂⁻ with NH₄⁺", "HF with HCl", "HF with acetic acid", "HF with H₃PO₄", "H₃PO₄ with H₃O⁺", "H₂SO₄", "HCl", "OH⁻ with N(CH₃)₄⁺"], "about": "The etchant's parts start together, and the cost of bringing them together from a dilute bath is left out."}], "members": [{"member": "water", "note": "Associative.", "ωB97M-V": 68.5, "PBE0-D3(BJ)": 64.3, "r²SCAN-D4": 51.4, "CCSD(T)": 80.6, "ωB97M-V in C-PCM": 76.4}, {"member": "OH⁻", "note": "Associative.", "ωB97M-V": 50.1, "PBE0-D3(BJ)": 57.2, "r²SCAN-D4": 46.4, "CCSD(T)": 58.0, "ωB97M-V in C-PCM": 48.0}, {"member": "H₃O⁺ (hydrolysis)", "note": "Associative.", "ωB97M-V": 46.6, "PBE0-D3(BJ)": 49.2, "r²SCAN-D4": 48.4, "CCSD(T)": 46.7, "ωB97M-V in C-PCM": 43.8}, {"member": "HF", "note": "Associative.", "ωB97M-V": 48.0, "PBE0-D3(BJ)": 51.3, "r²SCAN-D4": 41.3, "CCSD(T)": 57.2, "ωB97M-V in C-PCM": 56.0}, {"member": "F⁻", "note": "Associative.", "ωB97M-V": 76.5, "PBE0-D3(BJ)": 90.3, "r²SCAN-D4": 72.7, "CCSD(T)": 89.1, "ωB97M-V in C-PCM": 77.1}, {"member": "HF₂⁻", "note": "Associative.", "ωB97M-V": 47.2, "PBE0-D3(BJ)": 52.2, "r²SCAN-D4": 38.2, "CCSD(T)": 56.5, "ωB97M-V in C-PCM": 48.5}, {"member": "two HF", "note": "Associative. Its zero leaves out the coming together of HF and HF from a dilute bath, whose free energy is +4 kJ/mol by ωB97M-V at 1 mol/L, from three waters round each. Its record lists a doubt.", "ωB97M-V": 44.9, "PBE0-D3(BJ)": 52.1, "r²SCAN-D4": 41.9, "ωB97M-V in C-PCM": 50.6}, {"member": "H₂F₃⁻", "note": "Associative.", "ωB97M-V": 43.5, "PBE0-D3(BJ)": 49.1, "r²SCAN-D4": 33.2, "ωB97M-V in C-PCM": 54.9}, {"member": "HF with H₃O⁺", "note": "Associative. Its zero leaves out the coming together of HF and H₃O⁺ from a dilute bath, whose free energy is +21 kJ/mol by ωB97M-V at 1 mol/L, from three waters round each. Its record lists a doubt.", "ωB97M-V": 36.3, "PBE0-D3(BJ)": 38.7, "r²SCAN-D4": 35.6, "CCSD(T)": 35.9, "ωB97M-V in C-PCM": 37.3}, {"member": "F⁻ with NH₄⁺", "note": "Associative. Its zero leaves out the coming together of F⁻ and NH₄⁺ from a dilute bath, whose free energy is −6 kJ/mol by ωB97M-V at 1 mol/L, from three waters round each.", "ωB97M-V": 54.7, "PBE0-D3(BJ)": 57.4, "r²SCAN-D4": 49.3, "ωB97M-V in C-PCM": 54.1}, {"member": "HF₂⁻ with NH₄⁺", "note": "Associative. Its zero leaves out the coming together of HF₂⁻ and NH₄⁺ from a dilute bath, whose free energy is +11 kJ/mol by ωB97M-V at 1 mol/L, from three waters round each.", "ωB97M-V": 49.1, "PBE0-D3(BJ)": 50.8, "r²SCAN-D4": 40.1, "ωB97M-V in C-PCM": 57.2}, {"member": "HF with HCl", "note": "Associative. Its zero leaves out the coming together of Cl⁻, H₃O⁺ and HF from a dilute bath, whose free energy is +45 kJ/mol by ωB97M-V at 1 mol/L, from three waters round each.", "ωB97M-V": 46.4, "PBE0-D3(BJ)": 42.6, "r²SCAN-D4": 45.0, "ωB97M-V in C-PCM": 42.7}, {"member": "HF with acetic acid", "note": "Associative. Its zero leaves out the coming together of C₂H₄O₂ and HF from a dilute bath, whose free energy is +5 kJ/mol by ωB97M-V at 1 mol/L, from three waters round each.", "ωB97M-V": 45.7, "PBE0-D3(BJ)": 47.9, "r²SCAN-D4": 37.0, "ωB97M-V in C-PCM": 58.7}, {"member": "HF with H₃PO₄", "note": "Associative. Its zero leaves out the coming together of HF and H₃PO₄ from a dilute bath, whose free energy is +3 kJ/mol by ωB97M-V at 1 mol/L, from three waters round each. Its record lists a doubt.", "ωB97M-V": 38.8, "PBE0-D3(BJ)": 39.3, "r²SCAN-D4": 33.9, "ωB97M-V in C-PCM": 48.8}, {"member": "water, helped by HF", "note": "Associative. Its record lists a doubt.", "ωB97M-V": 58.5, "PBE0-D3(BJ)": 56.9, "r²SCAN-D4": 48.6, "ωB97M-V in C-PCM": 68.9}, {"member": "water, helped by F⁻", "note": "Associative.", "ωB97M-V": 78.9, "PBE0-D3(BJ)": 82.1, "r²SCAN-D4": 70.9, "ωB97M-V in C-PCM": 75.2}, {"member": "H₃PO₄", "note": "Associative.", "ωB97M-V": 41.8, "PBE0-D3(BJ)": 40.4, "r²SCAN-D4": 36.0, "ωB97M-V in C-PCM": 47.1}, {"member": "H₂PO₄⁻", "note": "Associative.", "ωB97M-V": 36.6, "PBE0-D3(BJ)": 39.1, "r²SCAN-D4": 35.1, "ωB97M-V in C-PCM": 36.7}, {"member": "H₃PO₄ with H₃O⁺", "note": "Associative. Its zero leaves out the coming together of H₃PO₄ and H₃O⁺ from a dilute bath, whose free energy is +10 kJ/mol by ωB97M-V at 1 mol/L, from three waters round each.", "ωB97M-V": 34.6, "PBE0-D3(BJ)": 34.4, "r²SCAN-D4": 35.9, "ωB97M-V in C-PCM": 48.9}, {"member": "water, helped by H₃PO₄", "note": "Associative. Its record lists a doubt.", "ωB97M-V": 63.6, "r²SCAN-D4": 57.5, "ωB97M-V in C-PCM": 66.4}, {"member": "water, helped by H₂PO₄⁻", "note": "Associative.", "ωB97M-V": 47.2, "PBE0-D3(BJ)": 43.4, "r²SCAN-D4": 40.0, "ωB97M-V in C-PCM": 52.8}, {"member": "H₂SO₄", "note": "Associative. Its zero leaves out the coming together of HSO₄⁻ and H₃O⁺ from a dilute bath, whose free energy is +21 kJ/mol by ωB97M-V at 1 mol/L, from three waters round each. Its record lists a doubt.", "PBE0-D3(BJ)": 26.3, "r²SCAN-D4": 26.0, "ωB97M-V in C-PCM": 24.6}, {"member": "HCl", "note": "Associative. Its zero leaves out the coming together of Cl⁻ and H₃O⁺ from a dilute bath, whose free energy is +22 kJ/mol by ωB97M-V at 1 mol/L, from three waters round each.", "ωB97M-V": 48.3, "PBE0-D3(BJ)": 59.1, "ωB97M-V in C-PCM": 47.7}, {"member": "NH₃", "note": "Associative.", "ωB97M-V": 74.6, "PBE0-D3(BJ)": 83.9, "r²SCAN-D4": 76.2, "ωB97M-V in C-PCM": 79.2}, {"member": "water, helped by NH₃", "note": "Associative. Its record lists a doubt.", "ωB97M-V": 48.9, "PBE0-D3(BJ)": 52.8, "r²SCAN-D4": 44.7, "ωB97M-V in C-PCM": 58.5}, {"member": "water, helped by NH₄⁺", "note": "Associative.", "ωB97M-V": 77.8, "PBE0-D3(BJ)": 74.3, "ωB97M-V in C-PCM": 90.3}, {"member": "water, helped by ethylenediamine", "note": "Associative.", "ωB97M-V": 43.2, "PBE0-D3(BJ)": 48.6, "r²SCAN-D4": 43.4, "ωB97M-V in C-PCM": 48.0}, {"member": "OH⁻ with N(CH₃)₄⁺", "note": "Associative. Its zero leaves out the coming together of C₄H₁₂N⁺ and OH⁻ from a dilute bath, whose free energy is +6 kJ/mol by ωB97M-V at 1 mol/L, from three waters round each.", "ωB97M-V": 38.0, "PBE0-D3(BJ)": 37.9, "r²SCAN-D4": 31.7, "ωB97M-V in C-PCM": 56.2}, {"member": "NH₂O⁻", "note": "Associative. Its record lists a doubt.", "ωB97M-V": 59.7, "PBE0-D3(BJ)": 57.4, "r²SCAN-D4": 56.6, "ωB97M-V in C-PCM": 59.4}, {"member": "NH₂OH, by its O", "note": "Associative.", "ωB97M-V": 69.9, "PBE0-D3(BJ)": 64.1, "r²SCAN-D4": 52.9, "ωB97M-V in C-PCM": 75.1}, {"member": "HO₂⁻, keeping its O–O bond", "note": "Associative.", "ωB97M-V": 45.7, "PBE0-D3(BJ)": 48.0, "r²SCAN-D4": 39.5, "ωB97M-V in C-PCM": 47.4}, {"member": "H₂O₂, keeping its O–O bond", "note": "Associative.", "ωB97M-V": 70.9, "PBE0-D3(BJ)": 66.6, "r²SCAN-D4": 51.7, "ωB97M-V in C-PCM": 80.4}, {"member": "acetic acid", "note": "Associative.", "ωB97M-V": 54.3, "PBE0-D3(BJ)": 54.8, "r²SCAN-D4": 50.8, "ωB97M-V in C-PCM": 61.9}, {"member": "water, helped by acetic acid", "note": "Associative.", "ωB97M-V": 47.2, "PBE0-D3(BJ)": 51.4, "r²SCAN-D4": 43.6, "ωB97M-V in C-PCM": 57.9}]}, {"quantity": "the path's highest free energy above the separate reactants at 25 °C, in kJ/mol", "methods_and_checks": ["Each cluster is a free molecule, whose name gives the bond that breaks after a dash, or as atoms 1 and 2 of its SMILES, and one step's rate isn't a film's etch rate. The functionals' values are def2-TZVPD single points by PySCF 2.15.1, in SMD water unless another continuum is named, on B3LYP-D4's structures, which a learned potential proposed, and with B3LYP-D4's vibrations. Any CCSD(T) is Psi4 1.11's DLPNO, with MP2's correction to the basis limit and ωB97M-V's solvation. The separate reactants are the cluster alone, and the etchant with its waters, each at 1 mol/L but for water, which is pure. Every method's barrier is along the path whose top is the lowest found by ωB97M-V, though it may start from a minimum beside that path, and every method's highest free energy is on that same path, which needn't be the lowest by the other methods. These calculations missed their check against measurements. ωB97M-V's barriers are 13 kJ/mol (17%) off on average for molecules in water, and order 49 of 53 clearly different pairs rightly, but its differences are about as far off as the measured ones are large. Against films' etch rates it's 27 kJ/mol (30%) off for Si, Ge and their compounds, and 44 (54%) too low for metals' oxides. It orders only 24 of 35 clear pairs of films rightly, and wrongly makes nitride faster than silica in dilute HF, and Ge slower than Si in H₂O₂.", {"for": ["OH⁻", "H₃O⁺ (hydrolysis)", "water, helped by HF", "water, helped by F⁻", "water, helped by H₃PO₄", "water, helped by H₂PO₄⁻", "water, helped by NH₃", "water, helped by NH₄⁺", "water, helped by ethylenediamine", "OH⁻ with N(CH₃)₄⁺", "water, helped by acetic acid"], "about": "Water's own path also runs in such a bath, so a barrier above water's doesn't mean that this etchant slows the step."}, {"for": ["two HF", "HF with H₃O⁺", "F⁻ with NH₄⁺", "HF₂⁻ with NH₄⁺", "HF with HCl", "HF with acetic acid", "HF with H₃PO₄", "H₃PO₄ with H₃O⁺", "H₂SO₄", "HCl", "OH⁻ with N(CH₃)₄⁺"], "about": "The etchant's parts start together, and the cost of bringing them together from a dilute bath is left out."}], "members": [{"member": "water", "ωB97M-V": 68.5, "PBE0-D3(BJ)": 64.3, "r²SCAN-D4": 51.4, "LC-ωPBE-D3(BJ)": 66.9, "CCSD(T)": 80.6, "ωB97M-V in C-PCM": 76.4}, {"member": "OH⁻", "ωB97M-V": 50.1, "PBE0-D3(BJ)": 57.2, "r²SCAN-D4": 46.4, "LC-ωPBE-D3(BJ)": 59.2, "CCSD(T)": 58.0, "ωB97M-V in C-PCM": 48.0}, {"member": "H₃O⁺ (hydrolysis)", "ωB97M-V": 46.6, "PBE0-D3(BJ)": 49.2, "r²SCAN-D4": 48.4, "LC-ωPBE-D3(BJ)": 50.2, "CCSD(T)": 46.7, "ωB97M-V in C-PCM": 43.8}, {"member": "HF", "ωB97M-V": 48.0, "PBE0-D3(BJ)": 51.3, "r²SCAN-D4": 41.3, "LC-ωPBE-D3(BJ)": 52.4, "CCSD(T)": 57.2, "ωB97M-V in C-PCM": 56.0}, {"member": "F⁻", "ωB97M-V": 76.5, "PBE0-D3(BJ)": 90.3, "r²SCAN-D4": 72.7, "LC-ωPBE-D3(BJ)": 88.9, "CCSD(T)": 89.1, "ωB97M-V in C-PCM": 77.1}, {"member": "HF₂⁻", "ωB97M-V": 47.2, "PBE0-D3(BJ)": 52.2, "r²SCAN-D4": 38.2, "LC-ωPBE-D3(BJ)": 58.1, "CCSD(T)": 56.5, "ωB97M-V in C-PCM": 48.5}, {"member": "two HF", "ωB97M-V": 44.9, "PBE0-D3(BJ)": 52.1, "r²SCAN-D4": 41.9, "LC-ωPBE-D3(BJ)": 50.7, "ωB97M-V in C-PCM": 50.6}, {"member": "H₂F₃⁻", "ωB97M-V": 43.5, "PBE0-D3(BJ)": 49.1, "r²SCAN-D4": 33.2, "LC-ωPBE-D3(BJ)": 51.3, "ωB97M-V in C-PCM": 54.9}, {"member": "HF with H₃O⁺", "ωB97M-V": 30.4, "PBE0-D3(BJ)": 36.0, "r²SCAN-D4": 33.6, "LC-ωPBE-D3(BJ)": 34.7, "CCSD(T)": 32.3, "ωB97M-V in C-PCM": 28.7}, {"member": "F⁻ with NH₄⁺", "ωB97M-V": 54.7, "PBE0-D3(BJ)": 57.4, "r²SCAN-D4": 49.3, "LC-ωPBE-D3(BJ)": 62.8, "ωB97M-V in C-PCM": 54.1}, {"member": "HF₂⁻ with NH₄⁺", "ωB97M-V": 49.1, "PBE0-D3(BJ)": 50.8, "r²SCAN-D4": 40.1, "LC-ωPBE-D3(BJ)": 52.6, "ωB97M-V in C-PCM": 57.2}, {"member": "HF with HCl", "ωB97M-V": 25.3, "PBE0-D3(BJ)": 32.7, "r²SCAN-D4": 27.8, "LC-ωPBE-D3(BJ)": 29.8, "ωB97M-V in C-PCM": 28.7}, {"member": "HF with acetic acid", "ωB97M-V": 45.7, "PBE0-D3(BJ)": 47.9, "r²SCAN-D4": 37.0, "LC-ωPBE-D3(BJ)": 49.2, "ωB97M-V in C-PCM": 58.7}, {"member": "HF with H₃PO₄", "ωB97M-V": 38.8, "PBE0-D3(BJ)": 39.3, "r²SCAN-D4": 32.4, "LC-ωPBE-D3(BJ)": 37.8, "ωB97M-V in C-PCM": 48.8}, {"member": "water, helped by HF", "ωB97M-V": 58.5, "PBE0-D3(BJ)": 56.9, "r²SCAN-D4": 48.6, "LC-ωPBE-D3(BJ)": 58.2, "ωB97M-V in C-PCM": 68.9}, {"member": "water, helped by F⁻", "ωB97M-V": 78.9, "PBE0-D3(BJ)": 82.1, "r²SCAN-D4": 70.9, "LC-ωPBE-D3(BJ)": 88.7, "ωB97M-V in C-PCM": 75.2}, {"member": "H₃PO₄", "ωB97M-V": 41.8, "PBE0-D3(BJ)": 40.4, "r²SCAN-D4": 36.0, "LC-ωPBE-D3(BJ)": 41.3, "ωB97M-V in C-PCM": 47.1}, {"member": "H₂PO₄⁻", "ωB97M-V": 36.6, "PBE0-D3(BJ)": 39.1, "r²SCAN-D4": 35.1, "LC-ωPBE-D3(BJ)": 37.2, "ωB97M-V in C-PCM": 36.7}, {"member": "H₃PO₄ with H₃O⁺", "ωB97M-V": 34.6, "PBE0-D3(BJ)": 34.4, "r²SCAN-D4": 35.9, "LC-ωPBE-D3(BJ)": 35.4, "ωB97M-V in C-PCM": 48.9}, {"member": "water, helped by H₃PO₄", "ωB97M-V": 42.1, "PBE0-D3(BJ)": 41.7, "r²SCAN-D4": 38.1, "LC-ωPBE-D3(BJ)": 40.7, "ωB97M-V in C-PCM": 54.2}, {"member": "water, helped by H₂PO₄⁻", "ωB97M-V": 47.2, "PBE0-D3(BJ)": 43.4, "r²SCAN-D4": 40.0, "LC-ωPBE-D3(BJ)": 43.1, "ωB97M-V in C-PCM": 52.8}, {"member": "H₂SO₄", "PBE0-D3(BJ)": 26.3, "r²SCAN-D4": 26.0, "LC-ωPBE-D3(BJ)": 23.5, "ωB97M-V in C-PCM": 15.1}, {"member": "HCl", "ωB97M-V": 48.3, "PBE0-D3(BJ)": 59.1, "LC-ωPBE-D3(BJ)": 53.6, "ωB97M-V in C-PCM": 47.7}, {"member": "NH₃", "ωB97M-V": 74.6, "PBE0-D3(BJ)": 83.9, "r²SCAN-D4": 76.2, "LC-ωPBE-D3(BJ)": 78.9, "ωB97M-V in C-PCM": 79.2}, {"member": "water, helped by NH₃", "ωB97M-V": 48.9, "PBE0-D3(BJ)": 52.8, "r²SCAN-D4": 44.7, "LC-ωPBE-D3(BJ)": 52.5, "ωB97M-V in C-PCM": 58.5}, {"member": "water, helped by NH₄⁺", "ωB97M-V": 77.8, "PBE0-D3(BJ)": 74.3, "LC-ωPBE-D3(BJ)": 77.2, "ωB97M-V in C-PCM": 90.3}, {"member": "water, helped by ethylenediamine", "ωB97M-V": 43.2, "PBE0-D3(BJ)": 48.6, "r²SCAN-D4": 43.4, "LC-ωPBE-D3(BJ)": 49.4, "ωB97M-V in C-PCM": 48.0}, {"member": "OH⁻ with N(CH₃)₄⁺", "ωB97M-V": 34.9, "PBE0-D3(BJ)": 37.9, "r²SCAN-D4": 31.7, "LC-ωPBE-D3(BJ)": 39.9, "ωB97M-V in C-PCM": 32.5}, {"member": "NH₂O⁻", "ωB97M-V": 41.0, "PBE0-D3(BJ)": 50.7, "r²SCAN-D4": 39.7, "LC-ωPBE-D3(BJ)": 53.1, "ωB97M-V in C-PCM": 44.2}, {"member": "NH₂OH, by its O", "ωB97M-V": 69.9, "PBE0-D3(BJ)": 64.1, "r²SCAN-D4": 52.9, "LC-ωPBE-D3(BJ)": 65.8, "ωB97M-V in C-PCM": 75.1}, {"member": "HO₂⁻, keeping its O–O bond", "ωB97M-V": 45.7, "PBE0-D3(BJ)": 48.0, "r²SCAN-D4": 39.5, "LC-ωPBE-D3(BJ)": 52.4, "ωB97M-V in C-PCM": 47.4}, {"member": "H₂O₂, keeping its O–O bond", "ωB97M-V": 70.9, "PBE0-D3(BJ)": 66.6, "r²SCAN-D4": 51.7, "LC-ωPBE-D3(BJ)": 71.8, "ωB97M-V in C-PCM": 80.4}, {"member": "acetic acid", "ωB97M-V": 54.3, "PBE0-D3(BJ)": 54.8, "r²SCAN-D4": 50.8, "LC-ωPBE-D3(BJ)": 55.7, "ωB97M-V in C-PCM": 61.9}, {"member": "water, helped by acetic acid", "ωB97M-V": 47.2, "PBE0-D3(BJ)": 51.4, "r²SCAN-D4": 43.6, "LC-ωPBE-D3(BJ)": 52.4, "ωB97M-V in C-PCM": 57.9}]}, {"quantity": "the free energy of the whole reaction with the neutral reagent, between separate molecules with no explicit water at 25 °C, in kJ/mol", "methods_and_checks": ["Each cluster is a free molecule, whose name gives the bond that breaks after a dash, or as atoms 1 and 2 of its SMILES, and one step's rate isn't a film's etch rate. The functionals' values are def2-TZVPD single points by PySCF 2.15.1, in SMD water unless another continuum is named, on B3LYP-D4's structures, which a learned potential proposed, and with B3LYP-D4's vibrations. Any CCSD(T) is Psi4 1.11's DLPNO, with MP2's correction to the basis limit and ωB97M-V's solvation. The separate reactants are the cluster alone, and the etchant with its waters, each at 1 mol/L but for water, which is pure.", "Against eight measured equilibria, ωB97M-V's net reactions are 28 kJ/mol (109%) too favourable for the four in which HF replaces a borate's OH, and 6 (47%) off on average for the rest.", {"for": ["HF"], "about": "Against the NBS tables (Wagman et al., J. Phys. Chem. Ref. Data 11, Suppl. 2, 1982), ωB97M-V in SMD hydrates a lone HF 14 kJ/mol (43%) too weakly, and a water 4 kJ/mol (16%) too strongly, which by itself makes the side with HF too high."}], "members": [{"member": "water", "ωB97M-V": -34.7, "PBE0-D3(BJ)": -30.3, "r²SCAN-D4": -37.9, "LC-ωPBE-D3(BJ)": -27.7, "CCSD(T)": -34.3, "ωB97M-V in C-PCM": -39.2}, {"member": "HF", "ωB97M-V": -67.5, "PBE0-D3(BJ)": -61.6, "r²SCAN-D4": -72.6, "LC-ωPBE-D3(BJ)": -59.2, "CCSD(T)": -67.9, "ωB97M-V in C-PCM": -68.1}, {"member": "H₃PO₄", "ωB97M-V": -28.6, "PBE0-D3(BJ)": -25.2, "r²SCAN-D4": -29.8, "LC-ωPBE-D3(BJ)": -26.6, "CCSD(T)": -29.2, "ωB97M-V in C-PCM": -28.7}, {"member": "H₂SO₄", "note": "The form of O=S(=O)(O)O[Si](F)(N[SiH3])N[SiH3] that is used has NH₂(Si)(Si) and O(S) in place of the named form's NH(Si)(Si) and OH(S), since none was found that is clearly lower by ωB97M-V.", "ωB97M-V": -32.9, "PBE0-D3(BJ)": -30.7, "r²SCAN-D4": -35.9, "LC-ωPBE-D3(BJ)": -32.2, "CCSD(T)": -34.1, "ωB97M-V in C-PCM": -26.8}, {"member": "HCl", "ωB97M-V": -22.7, "PBE0-D3(BJ)": -23.7, "r²SCAN-D4": -25.6, "LC-ωPBE-D3(BJ)": -18.0, "CCSD(T)": -23.1, "ωB97M-V in C-PCM": -20.5}, {"member": "NH₃", "ωB97M-V": 8.3, "PBE0-D3(BJ)": 10.0, "r²SCAN-D4": 7.9, "LC-ωPBE-D3(BJ)": 11.6, "CCSD(T)": 9.3, "ωB97M-V in C-PCM": 8.8}, {"member": "NH₂OH, by its O", "ωB97M-V": -20.9, "PBE0-D3(BJ)": -14.6, "r²SCAN-D4": -23.8, "LC-ωPBE-D3(BJ)": -12.7, "ωB97M-V in C-PCM": -21.7}, {"member": "H₂O₂, keeping its O–O bond", "ωB97M-V": -10.2, "PBE0-D3(BJ)": -4.7, "r²SCAN-D4": -15.8, "LC-ωPBE-D3(BJ)": -0.8, "CCSD(T)": -10.8, "ωB97M-V in C-PCM": -14.1}, {"member": "acetic acid", "ωB97M-V": -12.3, "PBE0-D3(BJ)": -5.3, "r²SCAN-D4": -13.5, "LC-ωPBE-D3(BJ)": -4.5, "CCSD(T)": -12.9, "ωB97M-V in C-PCM": -14.3}]}]}